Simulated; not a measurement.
{"formula": "CsCuPS4", "space_group": "I4/mcm", "property": "relaxed structure and formation energy", "method": {"name": "r²SCAN+rVV10", "program": "dft"}, "notes": ["A learned potential took the relaxation's first steps, and DFT finished it. No distortion of lower symmetry was looked for, except any that an order of spins or orbitals brings, so the crystal may be unstable against one.", "The hull is built from a list of measured and predicted phases of these elements, in the same method. Most of those were relaxed by a learned potential and then loosely by DFT, which in a few left the potential's cell as it was.", "In our tests the cohesive energies of 22 transition metals missed by 0.4 eV per atom on average, and a compound carries its elements' errors in proportion.", "The formation energy is relative to bcc Cs, fcc Cu, black P (measured enthalpies usually start from red P or else from white P, which lies higher) and orthorhombic S₈.", "Our list of phases has no other structure of this formula, so none was compared.", "Its gap is called direct or indirect in the zone of the magnetic cell, which is twice as large as the crystal's primitive cell and folds its bands.", "Without a U, the gap in r²SCAN+rVV10 of a compound with moments on an open d shell can be several times too narrow.", "r²SCAN+rVV10 can choose the wrong magnetic order, or give one to a crystal that really has none."], "values": {"formation_energy_eV_per_atom": -0.656, "energy_above_hull_meV_per_atom": 38, "cohesive_energy_eV_per_atom": 3.62, "band_gap_eV": 0.8, "gap_is_direct": false, "least_direct_gap_eV": 0.84, "density_g_per_cm3": 2.72, "volume_Å3_per_atom": 31.04, "magnetic_order": "antiferromagnetic", "kind_of_order_is_decided_in_this_method": true, "net_moment_μB_per_formula_unit": 0.0, "dimensions_of_bonding": 3, "is_polar": false, "nearest_neighbours_Å": {"P–S": 2.05, "Cu–S": 2.3, "Cs–S": 3.59}, "neighbours": {"Cs": "8 S at 3.59 Å", "Cu": "4 S at 2.30 Å [CuS₄ square, angles 86 to 94°]", "P": "4 S at 2.05 Å", "S": "1 P at 2.05 Å, 1 Cu at 2.30 Å (P–S–Cu 87°) and 2 Cs at 3.59 Å"}, "lowest_mixture_of_other_formulas": [{"formula": "Cu3PS4", "space_group": "Pmn2_1", "share_of_atoms": 0.327, "formation_energy_eV_per_atom": -0.376, "structure_is_from": "the Materials Project"}, {"formula": "Cs4P2S9", "space_group": "C2/c", "share_of_atoms": 0.306, "formation_energy_eV_per_atom": -0.973, "structure_is_by_analogy": true}, {"formula": "Cs2P2S6", "space_group": "Immm", "share_of_atoms": 0.306, "formation_energy_eV_per_atom": -0.851, "structure_is_from": "the Materials Project"}, {"formula": "CuS2", "space_group": "Pnnm", "share_of_atoms": 0.061, "formation_energy_eV_per_atom": -0.214, "structure_is_from": "the Materials Project"}], "energy_above_that_mixture_meV_per_atom": 38}, "structure": {"cell": {"a": 8.513, "c": 11.994}, "sites": [["Cs", "4a", 0, 0, 0.25], ["Cu", "4d", 0, 0.5, 0], ["P", "4b", 0, 0.5, 0.25], ["S", "16l", 0.1304, 0.6304, 0.1404]], "relaxed_in": "r²SCAN+rVV10", "before_relaxation": {"source": "a calculated one from the Open Quantum Materials Database", "space_group": "I4/mcm", "cell": {"a": 8.522, "c": 12.103}, "sites": [["Cs", "4a", 0, 0, 0.25], ["Cu", "4d", 0, 0.5, 0], ["P", "4b", 0, 0.5, 0.25], ["S", "16l", 0.1306, 0.6306, 0.1408]]}}, "notes_on_the_results": {"notes": ["Through its 4 S, Cu shares edges with 2 P. Through its 4 S, P shares edges with 2 Cu. That count leaves out Cs."], "on_the_method": {"known_error": "On compounds with a large volume per atom in our tests, it missed measured formation enthalpies by 0.06 eV per atom and volumes by 1.7% on average. Its competing phases and elements may have used any of our builds. Put on one zero, their energies agreed within 0.13 meV per atom in nine of ten, but about one magnetic run in fifty ended in another state."}}, "run_times": {"relaxation_and_ground_state": ["The learned potential PET-MAD, first guess at the structure, which DFT may not use (14 atoms): 13 s on 4 vCPUs (AMD EPYC).", "r²SCAN+rVV10 single point, 5 runs (14 atoms): from 5 s (3×3×3 k-mesh, light settings) to 9 s (32 k-points, spin-polarised, light settings) on 4 vCPUs (AMD EPYC), summing to 37 s.", "r²SCAN+rVV10 single point, 9 runs (spin-polarised): from 6 s (14 atoms, 5×5×5 k-mesh) to 21 s (14 atoms, 108 k-points) on 16 vCPUs, summing to 1.9 min.", "r²SCAN+rVV10 relaxation (14 atoms, 75 k-points, spin-polarised, 5 steps): 13 s on 16 vCPUs (AMD EPYC).", "r²SCAN+rVV10 single point with band energies, 2 runs (28 atoms, 54 k-points, spin-polarised): 57 s (bands at 44 k-points) and 57 s (bands at 50 k-points) on 16 vCPUs (Intel Xeon).", "Together these used 67 vCPU-minutes."]}}